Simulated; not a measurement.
{"formula": "BaCrF5", "space_group": "C2/c", "property": "orbital make-up of the electronic states", "method": {"name": "r²SCAN+U (U = 1 eV on Cr), with Löwdin's projections of the states", "program": "our DFT code", "known_error": "In our tests on eleven compounds of Cr to Ni, VASP's U, which acts on other orbitals than our DFT code's, gave the d states 1 to 9 points more of the valence edge, in one made the lowest empty state another band's, and moved the d states' centre up by up to 0.4 eV and the anion's p down by up to 0.6 in the five where those were compared, while another choice of orbitals often changes a share by 10 to 60% of itself."}, "notes": ["Our DFT code projects the states on free atoms' orbitals, made orthogonal by Löwdin's method, and our own script averages over energy, so counts and shares are approximate.", "A shell's centre is the mean energy of the middle 80% of its filled states, over all its element's atoms, and its marks are the means around their 10% and 90% points. Its count includes its share of the bonds, so a formally empty shell has one too.", "What a shell has below the lowest energy that is counted, as in the 2s bands of N, O and F, is left out, so its count can be short.", "Energies are from the valence-band top, and states are counted down to −12 eV, or −17 for Ba 5p. A shell may have gaps between its marks, so its centre is a mean and needn't be a level. Weight in a distant band can pull a mark far out, and the centre too.", "The U lowers the filled states of the shell that it acts on and raises the empty ones, so these figures depend on its size.", "The shares of the highest filled and the lowest empty state are means over any states that are degenerate with them. Those within 0.3 eV can differ, since a flatter band nearby can outweigh that state.", "The rest of the states lies in shells that aren't named, such as most elements' outer s, or in no orbital, as between the atoms. Most metals' empty p shells aren't projected on, so their neighbours' counts and shares take in part of that weight.", "The empty d shell of Ba is projected on for the shares, and not for the counts.", "The d shell of Ba is wide enough to take in part of the neighbours' states, so its weight in the filled states can be too high.", "These states are calculated without spin–orbit coupling, which would split Ba 5p.", "The remaining notes are on the crystal's structure and ground state.", "In our tests on five chlorides and bromides, the gap in r²SCAN with a U was up to 1.5 eV too narrow. We have tested no fluoride, whose gap may be several eV too narrow.", "r²SCAN+U can choose the wrong magnetic order, or give one to a crystal that really has none."], "caution": "The crystal's structure or ground state is in some doubt; see the notes after the results.", "structure": {"cell": {"a": 9.517, "b": 7.082, "c": 7.863, "beta": 112.54}, "sites": [["Ba", "4e", 0, 0.4514, 0.25], ["Cr", "4a", 0, 0, 0], ["F", "4e", 0, 0.0547, 0.25], ["F", "8f", 0.0207, 0.2661, -0.0267], ["F", "8f", 0.2119, 0.0296, 0.6017]], "relaxed_in": "r²SCAN+U (U = 1 eV on Cr)", "starting_structure": "a calculated one from the Open Quantum Materials Database"}, "values": {"filled_shells": {"Ba 5p": {"electrons_per_atom": 5.9, "centre_eV": -10.41, "lower_mark_eV": -10.6, "upper_mark_eV": -8.6}, "Cr 3d": {"electrons_per_atom": 3.8, "centre_eV": -2.15, "lower_mark_eV": -4.8, "upper_mark_eV": -0.1}, "F 2p": {"electrons_per_atom": 5.7, "centre_eV": -3.46, "lower_mark_eV": -5.0, "upper_mark_eV": -2.2}}, "shares_within_0.3_eV_of_the_valence_band_top_percent": {"Cr 3d": 65, "F 2p": 31, "Ba 5d": 1, "the rest": 3}, "shares_within_0.3_eV_of_the_conduction_band_bottom_percent": {"Cr 3d": 80, "F 2p": 10, "Ba 5d": 1, "the rest": 9}, "shares_of_the_highest_filled_state_percent": {"Cr 3d": 64, "F 2p": 32, "the rest": 3}, "shares_of_the_lowest_empty_state_percent": {"Cr 3d": 81, "F 2p": 8, "Ba 5d": 1, "the rest": 10}}, "ground_state": {"method": "r²SCAN+U", "program": "our DFT code", "energy_above_hull_meV_per_atom": 95, "magnetic_order": "antiferromagnetic"}, "notes_on_the_results": {"notes": ["The highest energy at which Ba 5p holds most of the states is −10.23 eV, and the next band begins 4.20 eV above that.", "The remaining notes are on the crystal's structure and ground state.", "The crystal's relaxation moved far from the starting structure.", "The crystal lies 95 meV per atom above another structure of this formula, one from the Materials Project in space group P2_12_12_1.", "In rougher runs, whose k-points may differ, another magnetic order lies only 2.9 meV per Cr above the one that is given, and has a gap in r²SCAN+U that is about 0.4 eV narrower."]}, "run_times": {"this_property": ["Our DFT code, r²SCAN+U single point with density of states, 2 runs (14 atoms, 100 k-points, 800-point k-mesh for the density of states, spin-polarised): 2.0 to 2.1 min each on 16 vCPUs (Intel Xeon).", "Of these, the runs added for the analysis of the shells (methods run: r²SCAN+U) used 34 vCPU-minutes.", "Of these, the runs added for the analysis of the band edges (methods run: r²SCAN+U) used 32 vCPU-minutes.", "A calculation may also rest on runs that weren't added for it."]}}